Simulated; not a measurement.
{"formula": "Ba6TeSe5", "space_group": "C2/m", "property": "phonon spectrum", "method": {"name": "harmonic phonons by finite displacements in r²SCAN+rVV10", "program": "The DFT code for the forces and phonopy 4.13 for the interpolation, with our own scripts for the force constants and sums", "known_error": "In our tests of r²SCAN on insulators without moments, the highest optical frequency at Γ, without any longitudinal shift, was typically 1.3% from the measured one (91 crystals) and the entropy at 298 K 1.2% (62), with nine in ten within about 6 and 4%, but one soft polar mode was 30% too low."}, "notes": ["The force constants are from frozen waves at 6 distinct wavevectors, on a superlattice that is at least 16 Å across.", "The LO–TO splitting is from Born charges and ε∞ found by perturbation theory with r²SCAN.", "The optical frequencies at Γ are without the shift of the longitudinal modes.", "The sums over the modes are given whether or not the crystal survives to each temperature, and leave out anharmonicity and thermal expansion.", "An instability between the calculated wavevectors could be missed, as could a weak one to a uniform strain.", "The Debye temperature is that of a Debye spectrum with the same mean frequency, and can lie far from the usual one, which rests on the sound waves.", "The dispersion's lines are in the reciprocal axes of the conventional cell, and run from Γ up to the wave that doubles the primitive cell. A point with * is interpolated, which is least sure for the lowest branches, and can make a real mode imaginary. At ζ = 0 the longitudinal modes have their shift for that direction.", "Wavevectors q are in the reciprocal axes of the conventional cell. After ≡ comes the shortest equivalent one.", "The values leave out spin–orbit coupling.", "The remaining notes are on the crystal's structure and ground state.", "The gap in r²SCAN+rVV10 is typically 20 to 30% too narrow, by our tests.", "With spin–orbit coupling a gap in r²SCAN+rVV10 is usually too narrow, so it needn't be nearer the real one than the gap without."], "structure": {"cell": {"a": 8.182, "b": 14.168, "c": 8.178, "beta": 109.5}, "sites": [["Ba", "4i", 0.2577, 0, 0.7442], ["Ba", "8j", 0.2435, 0.3284, 0.7458], ["Te", "2a", 0, 0, 0], ["Se", "2d", 0, 0.5, 0.5], ["Se", "4g", 0, 0.3331, 0], ["Se", "4h", 0, 0.1647, 0.5]], "relaxed_in": "r²SCAN+rVV10", "starting_structure": "a calculated one from the Alexandria database"}, "values": {"has_imaginary_modes": false, "highest_frequency_cm-1": 171, "optical_frequencies_at_gamma_cm-1": [65, 68, 68, 69, 70, 72, 74, 77, 78, 81, 90, 99, 99, 100, 102, 102, 103, 104, 105, 106, 106, 109, 111, 113, 114, 118, 120, 122, 123, 124, 128, 129, 136], "highest_longitudinal_frequency_at_gamma_cm-1": 171, "frequencies_at_zone_boundary_cm-1": {"q = (1, 0, 0) ≡ (0, 1, 0)": [39, 40, 50, 51, 57, 57, 69, 70, 70, 74, 76, 78, 78, 81, 84, 93, 99, 101, 102, 102, 103, 106, 107, 109, 111, 112, 113, 115, 120, 122, 124, 127, 128, 136, 148, 159], "q = (1/2, 1/2, 0)": [42, 43, 54, 55, 59, 63, 65, 67, 71, 73, 75, 81, 82, 85, 88, 92, 93, 96, 101, 103, 107, 107, 108, 111, 111, 112, 115, 116, 120, 122, 123, 126, 126, 133, 148, 156], "q = (1/2, 1/2, 1/2)": [46, 48, 49, 51, 54, 56, 57, 58, 68, 69, 73, 79, 84, 87, 92, 94, 98, 100, 101, 105, 105, 107, 108, 109, 110, 112, 115, 115, 120, 125, 126, 127, 132, 133, 146, 147], "q = (1, 0, 1/2) ≡ (0, 1, 1/2)": [49, 49, 51, 52, 59, 60, 61, 62, 65, 65, 72, 78, 88, 91, 92, 94, 98, 98, 104, 104, 105, 106, 108, 108, 109, 113, 116, 117, 119, 119, 126, 129, 131, 138, 138, 144], "q = (0, 0, 1/2)": [49, 49, 50, 50, 66, 68, 68, 72, 72, 73, 73, 74, 77, 78, 91, 98, 98, 99, 100, 103, 105, 105, 106, 109, 111, 113, 115, 115, 117, 120, 122, 123, 125, 129, 158, 164]}, "dispersion_cm-1": {"(ζ, 0, 0)": {"ζ = 0": [0, 0, 0, 66, 68, 68, 69, 70, 72, 74, 77, 78, 81, 90, 99, 100, 100, 102, 102, 103, 105, 105, 107, 108, 109, 113, 114, 118, 119, 122, 123, 124, 126, 129, 136, 170], "ζ = 1/2*": [49, 49, 50, 50, 59, 62, 63, 70, 70, 72, 72, 74, 78, 91, 93, 94, 98, 99, 102, 103, 105, 106, 106, 110, 110, 113, 114, 115, 121, 121, 122, 126, 129, 134, 140, 161], "ζ = 1": [39, 40, 50, 51, 57, 57, 69, 70, 70, 74, 76, 78, 78, 81, 84, 93, 99, 101, 102, 102, 103, 106, 107, 109, 111, 112, 113, 115, 120, 122, 124, 127, 128, 136, 148, 159]}, "(0, ζ, 0)": {"ζ = 0": [0, 0, 0, 65, 68, 68, 69, 70, 72, 74, 77, 78, 81, 91, 99, 99, 101, 102, 102, 103, 103, 105, 107, 109, 111, 113, 114, 116, 120, 120, 123, 124, 128, 129, 136, 170], "ζ = 1/2*": [20, 32, 41, 57, 57, 66, 69, 69, 70, 73, 74, 76, 81, 82, 92, 99, 100, 101, 103, 104, 105, 107, 108, 110, 111, 113, 113, 116, 120, 122, 126, 127, 127, 134, 136, 166], "ζ = 1": [39, 40, 50, 51, 57, 57, 69, 70, 70, 74, 76, 78, 78, 81, 84, 93, 99, 101, 102, 102, 103, 106, 107, 109, 111, 112, 113, 115, 120, 122, 124, 127, 128, 136, 148, 159]}, "(0, 0, ζ)": {"ζ = 0": [0, 0, 0, 66, 68, 68, 69, 70, 72, 74, 77, 78, 81, 90, 99, 99, 100, 102, 103, 103, 104, 105, 107, 109, 110, 113, 114, 118, 118, 122, 123, 124, 127, 129, 135, 170], "ζ = 1/4*": [26, 27, 37, 65, 65, 68, 68, 68, 73, 73, 76, 76, 77, 95, 95, 98, 99, 99, 102, 103, 104, 106, 107, 108, 109, 112, 114, 116, 118, 119, 122, 124, 125, 129, 148, 168], "ζ = 1/2": [49, 49, 50, 50, 66, 68, 68, 72, 72, 73, 73, 74, 77, 78, 91, 98, 98, 99, 100, 103, 105, 105, 106, 109, 111, 113, 115, 115, 117, 120, 122, 123, 125, 129, 158, 164]}}, "density_of_states": {"bin_width_cm-1": 10, "percent_of_modes": [0, 0, 1, 2, 4, 7, 10, 10, 5, 10, 18, 14, 10, 4, 3, 2, 1, 0]}, "mean_frequency_cm-1": 95, "mean_frequency_by_element_cm-1": {"Ba": 86, "Te": 91, "Se": 107}, "debye_temperature_of_the_mean_frequency_K": 182, "widest_gap_cm-1": 0, "zero_point_energy_meV_per_atom": 17.7, "vibrational_free_energy_meV_per_atom": {"50 K": 16, "100 K": 9, "200 K": -22, "298 K": -64, "600 K": -238, "1000 K": -530}, "vibrational_entropy_J_per_K_mol_atoms": {"50 K": 8.1, "100 K": 20.6, "200 K": 36.4, "298 K": 46.1, "600 K": 63.4, "1000 K": 76.1}, "isochoric_heat_capacity_J_per_K_mol_atoms": {"50 K": 14.0, "100 K": 21.2, "200 K": 23.9, "298 K": 24.5, "600 K": 24.8, "1000 K": 24.9}, "isochoric_specific_heat_at_298_K_J_per_g_K": 0.218, "mean_on_site_force_constant_N_per_m": {"Ba": 66, "Te": 69, "Se": 56}, "rms_displacement_along_one_axis_at_298_K_Å": {"Ba": 0.107, "Te": 0.107, "Se": 0.111}, "rms_displacement_along_one_axis_at_0_K_Å": {"Ba": 0.041, "Te": 0.041, "Se": 0.047}, "rms_displacement_by_axis_at_298_K_Å": {"Ba": {"a": 0.107, "b": 0.107, "c": 0.108}, "Te": {"a": 0.107, "b": 0.107, "c": 0.107}, "Se": {"a": 0.111, "b": 0.111, "c": 0.111}}}, "ground_state": {"method": "r²SCAN+rVV10", "program": "dft", "energy_above_hull_meV_per_atom": 11, "magnetic_order": "none"}, "notes_on_the_results": {"notes": ["The zone's boundary is listed only where a wave doubles the cell. The softest mode there has 57% of its kinetic energy on Ba, 22% on Te and 21% on Se.", "The spectrum has no gap wider than 6 cm⁻¹."]}, "run_times": {"this_property": ["r²SCAN+rVV10 single point (12 atoms, 4×4×4 k-mesh): 26 s on 4 vCPUs (AMD EPYC).", "r²SCAN+rVV10 single point, 98 runs: from 8 s (12 atoms, 4×4×4 k-mesh) to 37 s (24 atoms, 32 k-points) on 16 vCPUs, summing to 43 min.", "r²SCAN DFPT permittivity and Born charges with their ground state (12 atoms, 36 k-points, further k-points of its own for the field's response): 31 s on 16 vCPUs (AMD EPYC).", "phonopy, phonon spectrum and thermal properties from given force constants (12 atoms): 2 s on 4 vCPUs (AMD EPYC).", "phonopy, phonon density of states from given force constants (12 atoms): 2 s on 4 vCPUs (AMD EPYC).", "phonopy, phonon dispersion from given force constants (12 atoms): 2 s on 4 vCPUs (AMD EPYC).", "Together these used 12 vCPU-hours."]}}